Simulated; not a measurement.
{"formula": "LaAu3Sc4O12", "space_group": "Im-3", "property": "band gap", "method": {"name": "HSE06, without phonons or spin–orbit coupling, but for the values that name the coupling", "program": "dft", "known_error": "In our one test on a compound with trivalent Cu, Ag or Au, the mixed-valent AgO, HSE06's gap was a few tenths of an eV narrower than the measured one, though it often overstates other metals' gaps between d levels."}, "notes": ["If this gap lies between the filled and the empty d levels of Au, excitations within that shell can absorb light far below it.", "HSE06's band edges were sought on its k-mesh, at points where the ground state's bands lie at or near their edges, and where its own levels pointed to a narrower gap. So a place that symmetry doesn't fix is usually taken from those bands, and is only rough.", "The change that spin–orbit coupling makes to the gap is from HSE06 made self-consistent with it.", "Coordinates of k are in the reciprocal axes of the conventional cell."], "values": {"band_gap_eV": 3.48, "gap_type": "indirect", "valence_top_at": "near k = (0.44, 0, 0)", "conduction_bottom_at": "Γ", "least_direct_gap_eV": 3.63, "least_direct_gap_at": "near k = (0.33, 0, 0)", "band_gap_with_spin_orbit_eV": 3.49, "least_direct_gap_with_spin_orbit_eV": 3.65}, "structure": {"cell": {"a": 7.845}, "sites": [["La", "2a", 0, 0, 0], ["Au", "6b", 0, 0.5, 0.5], ["Sc", "8c", 0.25, 0.25, 0.25], ["O", "24g", 0, 0.1654, 0.3018]], "relaxed_in": "r²SCAN", "starting_structure": "a calculated one from the Alexandria database"}, "ground_state": {"method": "r²SCAN", "program": "dft", "energy_above_hull_meV_per_atom": 0, "band_gap_eV": 2.22, "band_gap_with_spin_orbit_eV": 2.21, "magnetic_order": "none"}, "notes_on_the_results": {"notes": ["In hindsight, the test on AgO probably shows no error of HSE06's."]}, "run_times": {"this_property": ["HSE06 single point with band energies, 2 runs (20 atoms, bands at 2 k-points): 24 s (3×3×3 k-mesh) and 30 s (32 k-points) on 16 vCPUs (AMD EPYC).", "HSE06+SOC single point with band energies (20 atoms, 3×3×3 k-mesh, bands at 2 k-points): 2.4 min on 32 vCPUs (AMD EPYC).", "Together these used 91 vCPU-minutes."]}}